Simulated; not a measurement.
{"material": "Pmc2₁ ScAlN₂(100) on Fm-3m Ag(111)", "what": "A dielectric film's permittivity, and the inverse capacitance of its ideal interface, calculated in r²SCAN+rVV10", "check_against_measurements": "The interface capacitance from this method failed its check against measurements, so it is only an ideal, abrupt interface's and shouldn't be taken for a real device's. On six measured capacitors it did worse than guessing, being about 60 m²/F too low for two of amorphous Al₂O₃, for which sapphire stood in, and from 7 too low to 9 too high for the others. The permittivities were far better than guessing, but also missed the bars that were set beforehand: the static one through a few crystals with soft modes, and the electronic one narrowly.", "cell": {"method": "Both lattices are from r²SCAN+rVV10 in VASP, and the electrode is strained to fit the film. This is the pair's smallest fit, whose faces needn't be those that would grow. The learned potential PET-MAD, with D3's dispersion, relaxed 32 placings and chose the endings and how the two lie. r²SCAN+rVV10 in our DFT code then relaxed the stack to 0.01 eV/Å, within any symmetry that it nearly had, and with the electrode's last 3 Å held where that potential left it. The DFT runs have no spin. It wasn't searched for unstable modes, and nothing tests whether the two would react.", "film": {"bulk_lattice_lengths_A": [3.322, 5.916, 4.934], "atoms": 56, "thickness_between_outer_atoms_A": 21.6, "plane_at_the_interface_before_relaxing": "2 Al and 2 N"}, "electrode": {"bulk_lattice_lengths_A": [4.083, 4.083, 4.083], "atoms": 20, "thickness_between_outer_atoms_A": 9.4, "plane_at_the_interface_before_relaxing": "4 Ag", "strain_in_the_plane": "+2.5% and −1.3%"}, "shortest_distance_across": "2.64 Å, from the electrode's Ag to the film's N"}, "warnings": ["The film is one ordered cell that stands in for an alloy, and its face is named on that cell's axes."], "with_frozen_ions": {"method": "r²SCAN+rVV10, with electrons and then holes drawn in by a charged sheet over the film. The ions are frozen.", "program": "our DFT code", "no_value": "The gate changed the filling of the film's own levels by more than our limit, which is 2% of the added carriers, with both electrons and holes. That says nothing of a real stack's leakage, since this functional's gaps are too narrow and the levels may belong to the film's cut faces."}, "bulk_crystal": {"method": "The dielectric response of the film's bulk crystal in r²SCAN+rVV10, along the film's normal, at 0 K and in a fixed cell", "program": "our DFT code", "known_error": "Against measurements, the electronic value was 5% too high on average (41 crystals). The static one was a median of 5% off (43), but up to 60% too high where a mode is soft, and over three times too high in rutile.", "pressure_at_this_lattice_GPa": -0.7, "static_permittivity": 10.5, "electronic_permittivity": 5.41}, "structure": {"about": "As relaxed above. The first 56 atoms are the film's.", "cell_in_the_plane_A": [[4.934, 0.0], [0.0, 5.916]], "symbols": "Sc Sc N N Al Al N N Sc Sc N N Al Al N N Sc Sc N N Al Al N N Sc Sc N N Al Al N N Sc Sc N N Al Al N N Sc Sc N N Al Al N N Sc Sc N N Al Al N N Ag Ag Ag Ag Ag Ag Ag Ag Ag Ag Ag Ag Ag Ag Ag Ag Ag Ag Ag Ag", "positions_A": "4.85 4.91 39.00; 2.38 1.02 39.00; 2.00 4.95 38.85; 4.46 0.97 38.85; 2.46 3.93 37.32; -0.01 2.00 37.32; 4.35 3.79 37.37; 1.88 2.13 37.37; 4.85 4.89 35.69; 2.38 1.04 35.69; 2.08 4.83 35.64; 4.55 1.09 35.64; 2.49 3.90 34.01; 0.02 2.02 34.01; 4.38 3.80 34.02; 1.91 2.12 34.02; 4.87 4.89 32.36; 2.40 1.04 32.36; 2.09 4.84 32.35; 4.56 1.09 32.35; 2.50 3.91 30.69; 0.03 2.02 30.69; 4.38 3.79 30.69; 1.91 2.13 30.69; 4.87 4.88 29.04; 2.40 1.04 29.04; 2.09 4.84 29.03; 4.56 1.09 29.03; 2.50 3.91 27.38; 0.03 2.02 27.38; 4.38 3.79 27.38; 1.91 2.13 27.38; 4.87 4.88 25.72; 2.40 1.04 25.72; 2.10 4.84 25.72; 4.56 1.09 25.72; 2.50 3.90 24.07; 0.03 2.02 24.07; 4.38 3.80 24.06; 1.91 2.13 24.06; 4.87 4.89 22.40; 2.40 1.04 22.40; 2.09 4.83 22.41; 4.56 1.09 22.41; 2.49 3.90 20.77; 0.03 2.03 20.77; 4.38 3.81 20.72; 1.91 2.12 20.72; 4.85 4.90 19.04; 2.39 1.02 19.04; 2.07 4.83 19.13; 4.53 1.09 19.13; 2.49 3.84 17.60; 0.02 2.09 17.60; 4.32 3.79 17.42; 1.85 2.13 17.42; 1.68 2.22 6.00; 3.36 2.22 8.35; 2.55 3.71 10.66; 1.74 2.23 12.98; 3.43 2.14 15.29; 1.68 5.18 6.00; 3.36 5.18 8.35; 2.56 0.74 10.68; 1.77 5.18 13.01; 3.42 5.20 15.38; 4.14 3.70 6.00; 0.89 3.70 8.35; 0.09 5.18 10.68; 4.21 3.69 12.98; 0.96 3.78 15.29; 4.14 0.74 6.00; 0.89 0.74 8.35; 0.09 2.22 10.66; 4.24 0.74 13.01; 0.95 0.72 15.38"}, "run_times": ["structure search with the learned potential PET-MAD and D3 (76 atoms): 155 s on 16 vCPUs (AMD EPYC).", "r²SCAN+rVV10 relaxation of the stack in our DFT code (76 atoms): 234 s on 16 vCPUs (Intel Xeon).", "r²SCAN+rVV10 gating of the stack in our DFT code, with no result, 2 runs: 268 to 302 s each on 16 vCPUs (AMD EPYC).", "r²SCAN+rVV10 dielectric response of the bulk crystal in our DFT code (8 atoms): 21 s on 16 vCPUs (AMD EPYC)."]}